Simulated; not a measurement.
{"material": "Si/Si₀.₄₆₈₇₅Ge₀.₅₃₁₂₅ on Si₀.₇₅Ge₀.₂₅(001)", "family": "junctions of silicon, germanium and tin", "design": {"substrate": "Si0.75Ge0.25", "face": "001", "first": "Si", "second": "Si0.46875Ge0.53125"}, "junction": "Si/Si₀.₄₆₈₇₅Ge₀.₅₃₁₂₅ on Si₀.₇₅Ge₀.₂₅(001)", "substrate": "Si0.75Ge0.25", "face": "001", "method": "VASP. Each layer is strained to the substrate's lattice and relaxed in r²SCAN+rVV10. Its band edges are HSE06's, plus the shift that spin–orbit coupling gives the valence edge in r²SCAN. A superlattice of the two, relaxed in r²SCAN, lines them up. An alloy's conduction edge is the centre of its lowest unfolded valley. Its valence edge comes from the centre of its cell's three top levels, split again by the standard three-band formula, with its parents' calculated splitting under this strain and the cell's own strength of spin–orbit coupling.", "check_against_measurements": {"summary": "Against 19 measured junctions on (001), the barrier for holes missed by 0.10 eV on average, which passed narrowly. Most were measured by only one laboratory each, 17 have pure silicon as one side, and only three differ in tin, by up to 10%. The four barriers for electrons all join silicon to alloys with at most 35% germanium, so those in germanium-rich or tin alloys are unchecked, as are junctions of germanium with its tin alloys, the (110) face and the gaps.", "properties": {"barrier for holes": {"bar": "met", "least_change_taken_as_resolved": "0.2 eV"}, "barrier for electrons": {"bar": "missed, with only four measured junctions against the six needed, though those were 0.05 eV off on average", "least_change_taken_as_resolved": "0.2 eV"}}}, "limits": "The atoms are at rest and the interfaces abrupt. Each layer is taken as coherent and uniform, whether or not it could be grown so. This method's gaps are mostly too small, by up to about 0.3 eV in cubic III–V compounds, 0.5 in cubic II–VI ones and 0.9 in ZnO, so it can close a narrow gap that is really open. Against the centre of the top levels in cells of 256 atoms, in r²SCAN without spin–orbit coupling, an alloy's valence edge was mostly within 0.04 eV, but up to 0.12 too low in alloys of very unlike anions, whose highest, partly localised level lay up to 0.18 above it. The small cell also mixes the valleys, so the conduction edge can lie 0.3 eV above the cell's lowest level, and is then uncertain by about 0.1.", "definition": "A barrier is the step in energy that a carrier meets in passing from the first layer into the second, as the mean of the superlattice's two interfaces. For electrons it is the second layer's conduction edge less the first's, and for holes the first layer's valence edge less the second's.", "barriers_eV": {"HSE06": {"electrons": 0.344, "holes": -0.368}, "HSE06 with spin–orbit coupling": {"electrons": 0.344, "holes": -0.426}}, "alignment_as_calculated": "of type II, with electrons in the first layer and holes in the second, whose edges lie 0.53 eV apart", "first_layer": {"material": "Si", "cell": "four atoms", "unstrained_a_by_Vegards_law_A": 5.432, "mean_strain_in_plane_percent": 0.99, "strain_along_growth_axis_percent": -0.77, "mean_tensile_stress_in_plane_GPa": 1.8, "mean_bond_lengths_A": {"Si–Si": 2.362}, "band_gap_eV": {"HSE06": 0.964, "HSE06 with spin–orbit coupling": 0.961}, "HSE06_valleys_above_conduction_edge_eV": {"Δ": [0.16, 0.16, 0.0], "X": [0.31, 0.31, 0.16], "L": [1.12, 1.12, 1.12, 1.12], "Γ": [2.22]}, "r2SCAN_splitting_of_top_two_valence_bands_eV": 0.117, "structure_before_relaxing": {"cell_A": [[3.879, 0.0, 0.0], [0.0, 3.879, 0.0], [0.0, 0.0, 5.382]], "symbols": ["Si", "Si", "Si", "Si"], "positions_A": [[0.0, 0.0, 0.673], [1.94, 0.0, 2.018], [1.94, 1.94, 3.364], [0.0, 1.94, 4.709]]}, "structure_after_relaxing": {"cell_A": [[3.879, 0.0, 0.0], [0.0, 3.879, 0.0], [0.0, 0.0, 5.39]], "symbols": ["Si", "Si", "Si", "Si"], "positions_A": [[-0.0, 0.0, 0.674], [1.94, -0.0, 2.021], [1.94, 1.94, 3.369], [0.0, 1.94, 4.716]]}}, "second_layer": {"material": "Si0.46875Ge0.53125", "cell": "one special quasirandom structure of 32 atoms", "unstrained_a_by_Vegards_law_A": 5.548, "mean_strain_in_plane_percent": -1.12, "strain_along_growth_axis_percent": 0.61, "mean_tensile_stress_in_plane_GPa": -1.6, "mean_bond_lengths_A": {"Ge–Ge": 2.429, "Si–Ge": 2.386, "Si–Si": 2.35}, "band_gap_eV": {"HSE06": 0.94, "HSE06 with spin–orbit coupling": 0.879}, "HSE06_valleys_above_conduction_edge_eV": {"Δ": [0.0, 0.0, 0.13], "X": [0.13, 0.12, 0.24], "L": [0.48, 0.49, 0.49, 0.5], "Γ": [1.57]}, "splitting_of_top_two_valence_bands_from_its_parents_under_this_strain_eV": 0.073, "small_cells_own_highest_level_above_the_valence_edge_eV": 0.003, "structure_before_relaxing": {"cell_A": [[7.758, 0.0, 0.0], [0.0, 7.758, 0.0], [0.0, 0.0, 11.214]], "symbols": ["Ge", "Ge", "Ge", "Ge", "Si", "Si", "Si", "Ge", "Ge", "Si", "Ge", "Ge", "Si", "Ge", "Ge", "Ge", "Ge", "Si", "Si", "Si", "Si", "Ge", "Si", "Si", "Ge", "Ge", "Ge", "Si", "Si", "Si", "Ge", "Si"], "positions_A": [[0.0, 0.0, 0.701], [1.94, 0.0, 2.103], [1.94, 1.94, 3.504], [0.0, 1.94, 4.906], [0.0, 0.0, 6.308], [1.94, 0.0, 7.71], [1.94, 1.94, 9.111], [0.0, 1.94, 10.513], [0.0, 3.879, 0.701], [1.94, 3.879, 2.103], [1.94, 5.819, 3.504], [0.0, 5.819, 4.906], [0.0, 3.879, 6.308], [1.94, 3.879, 7.71], [1.94, 5.819, 9.111], [0.0, 5.819, 10.513], [3.879, 0.0, 0.701], [5.819, 0.0, 2.103], [5.819, 1.94, 3.504], [3.879, 1.94, 4.906], [3.879, 0.0, 6.308], [5.819, 0.0, 7.71], [5.819, 1.94, 9.111], [3.879, 1.94, 10.513], [3.879, 3.879, 0.701], [5.819, 3.879, 2.103], [5.819, 5.819, 3.504], [3.879, 5.819, 4.906], [3.879, 3.879, 6.308], [5.819, 3.879, 7.71], [5.819, 5.819, 9.111], [3.879, 5.819, 10.513]]}, "structure_after_relaxing": {"cell_A": [[7.758, 0.0, 0.0], [0.0, 7.758, 0.0], [0.0, 0.0, 11.164]], "symbols": ["Ge", "Ge", "Ge", "Ge", "Si", "Si", "Si", "Ge", "Ge", "Si", "Ge", "Ge", "Si", "Ge", "Ge", "Ge", "Ge", "Si", "Si", "Si", "Si", "Ge", "Si", "Si", "Ge", "Ge", "Ge", "Si", "Si", "Si", "Ge", "Si"], "positions_A": [[-0.036, 0.014, 0.722], [1.955, 0.003, 2.098], [1.97, 1.97, 3.51], [-0.027, 1.939, 4.904], [0.025, 0.013, 6.312], [1.956, 0.031, 7.649], [1.97, 1.912, 9.048], [-0.0, 1.94, 10.41], [0.026, 3.866, 0.722], [1.957, 3.874, 2.098], [1.971, 5.787, 3.512], [0.0, 5.819, 4.941], [-0.031, 3.866, 6.312], [1.954, 3.849, 7.648], [1.971, 5.849, 9.048], [-0.004, 5.819, 10.463], [3.914, 0.012, 0.662], [5.8, 0.03, 2.12], [5.788, 1.911, 3.511], [3.904, 1.939, 4.904], [3.856, 0.011, 6.259], [5.805, 0.026, 7.654], [5.789, 1.967, 9.048], [3.879, 1.94, 10.412], [3.853, 3.868, 0.662], [5.801, 3.85, 2.121], [5.788, 5.85, 3.512], [3.88, 5.818, 4.937], [3.911, 3.868, 6.258], [5.804, 3.852, 7.654], [5.788, 5.788, 9.048], [3.883, 5.819, 10.461]]}}, "superlattice_before_relaxing": {"cell_A": [[7.758, 0.0, 0.0], [0.0, 7.758, 0.0], [0.0, 0.0, 32.916]], "symbols": ["Si", "Si", "Si", "Si", "Si", "Si", "Si", "Si", "Si", "Si", "Si", "Si", "Si", "Si", "Si", "Si", "Si", "Si", "Si", "Si", "Si", "Si", "Si", "Si", "Si", "Si", "Si", "Si", "Si", "Si", "Si", "Si", "Si", "Si", "Si", "Si", "Si", "Si", "Si", "Si", "Si", "Si", "Si", "Si", "Si", "Si", "Si", "Si", "Ge", "Ge", "Ge", "Ge", "Si", "Si", "Si", "Ge", "Ge", "Si", "Ge", "Ge", "Si", "Ge", "Ge", "Ge", "Ge", "Si", "Si", "Si", "Si", "Ge", "Si", "Si", "Ge", "Ge", "Ge", "Si", "Si", "Si", "Ge", "Si", "Ge", "Ge", "Ge", "Ge", "Ge", "Si", "Ge", "Ge", "Ge", "Si", "Si", "Si", "Ge", "Ge", "Ge", "Si"], "positions_A": [[0.0, 0.0, 0.674], [1.94, 0.0, 2.021], [1.94, 1.94, 3.369], [0.0, 1.94, 4.716], [0.0, 0.0, 6.064], [1.94, 0.0, 7.411], [1.94, 1.94, 8.759], [0.0, 1.94, 10.106], [0.0, 0.0, 11.454], [1.94, 0.0, 12.801], [1.94, 1.94, 14.149], [0.0, 1.94, 15.497], [0.0, 3.879, 0.674], [1.94, 3.879, 2.021], [1.94, 5.819, 3.369], [0.0, 5.819, 4.716], [0.0, 3.879, 6.064], [1.94, 3.879, 7.411], [1.94, 5.819, 8.759], [0.0, 5.819, 10.106], [0.0, 3.879, 11.454], [1.94, 3.879, 12.801], [1.94, 5.819, 14.149], [0.0, 5.819, 15.497], [3.879, 0.0, 0.674], [5.819, 0.0, 2.021], [5.819, 1.94, 3.369], [3.879, 1.94, 4.716], [3.879, 0.0, 6.064], [5.819, 0.0, 7.411], [5.819, 1.94, 8.759], [3.879, 1.94, 10.106], [3.879, 0.0, 11.454], [5.819, 0.0, 12.801], [5.819, 1.94, 14.149], [3.879, 1.94, 15.497], [3.879, 3.879, 0.674], [5.819, 3.879, 2.021], [5.819, 5.819, 3.369], [3.879, 5.819, 4.716], [3.879, 3.879, 6.064], [5.819, 3.879, 7.411], [5.819, 5.819, 8.759], [3.879, 5.819, 10.106], [3.879, 3.879, 11.454], [5.819, 3.879, 12.801], [5.819, 5.819, 14.149], [3.879, 5.819, 15.497], [7.722, 0.014, 16.892], [1.955, 0.003, 18.268], [1.97, 1.97, 19.68], [7.732, 1.939, 21.074], [0.025, 0.013, 22.482], [1.956, 0.031, 23.819], [1.97, 1.912, 25.218], [0.0, 1.94, 26.581], [0.026, 3.866, 16.892], [1.957, 3.874, 18.269], [1.971, 5.787, 19.682], [0.0, 5.819, 21.111], [7.727, 3.866, 22.482], [1.954, 3.849, 23.818], [1.971, 5.849, 25.219], [7.754, 5.819, 26.633], [3.914, 0.012, 16.832], [5.8, 0.03, 18.29], [5.788, 1.911, 19.681], [3.904, 1.939, 21.074], [3.856, 0.011, 22.429], [5.805, 0.026, 23.825], [5.789, 1.967, 25.219], [3.879, 1.94, 26.583], [3.853, 3.868, 16.832], [5.801, 3.85, 18.291], [5.788, 5.85, 19.682], [3.88, 5.818, 21.107], [3.911, 3.868, 22.429], [5.804, 3.852, 23.824], [5.788, 5.788, 25.219], [3.883, 5.819, 26.631], [7.722, 0.014, 28.056], [1.955, 0.003, 29.432], [1.97, 1.97, 30.844], [7.732, 1.939, 32.238], [0.026, 3.866, 28.056], [1.957, 3.874, 29.432], [1.971, 5.787, 30.846], [0.0, 5.819, 32.275], [3.914, 0.012, 27.996], [5.8, 0.03, 29.454], [5.788, 1.911, 30.845], [3.904, 1.939, 32.238], [3.853, 3.868, 27.996], [5.801, 3.85, 29.455], [5.788, 5.85, 30.846], [3.88, 5.818, 32.271]]}, "superlattice_after_relaxing": {"cell_A": [[7.758, 0.0, 0.0], [0.0, 7.758, 0.0], [0.0, 0.0, 32.916]], "symbols": ["Si", "Si", "Si", "Si", "Si", "Si", "Si", "Si", "Si", "Si", "Si", "Si", "Si", "Si", "Si", "Si", "Si", "Si", "Si", "Si", "Si", "Si", "Si", "Si", "Si", "Si", "Si", "Si", "Si", "Si", "Si", "Si", "Si", "Si", "Si", "Si", "Si", "Si", "Si", "Si", "Si", "Si", "Si", "Si", "Si", "Si", "Si", "Si", "Ge", "Ge", "Ge", "Ge", "Si", "Si", "Si", "Ge", "Ge", "Si", "Ge", "Ge", "Si", "Ge", "Ge", "Ge", "Ge", "Si", "Si", "Si", "Si", "Ge", "Si", "Si", "Ge", "Ge", "Ge", "Si", "Si", "Si", "Ge", "Si", "Ge", "Ge", "Ge", "Ge", "Ge", "Si", "Ge", "Ge", "Ge", "Si", "Si", "Si", "Ge", "Ge", "Ge", "Si"], "positions_A": [[0.002, 0.004, 0.713], [1.948, 0.005, 2.039], [1.943, 1.941, 3.384], [0.0, 1.94, 4.725], [0.001, -0.001, 6.068], [1.939, 0.0, 7.415], [1.94, 1.939, 8.759], [0.0, 1.94, 10.102], [-0.001, -0.0, 11.446], [1.937, -0.002, 12.788], [1.935, 1.934, 14.133], [-0.001, 1.94, 15.479], [-0.01, 3.874, 0.713], [1.948, 3.873, 2.03], [1.943, 5.817, 3.375], [0.002, 5.819, 4.722], [0.0, 3.88, 6.068], [1.939, 3.879, 7.415], [1.94, 5.819, 8.759], [0.0, 5.819, 10.102], [0.002, 3.88, 11.446], [1.937, 3.882, 12.798], [1.934, 5.825, 14.143], [-0.007, 5.819, 15.485], [3.878, 0.002, 0.679], [5.812, -0.001, 2.039], [5.816, 1.937, 3.385], [3.879, 1.94, 4.73], [3.878, -0.001, 6.072], [5.819, -0.0, 7.414], [5.819, 1.94, 8.759], [3.878, 1.94, 10.104], [3.88, -0.0, 11.448], [5.82, -0.0, 12.794], [5.823, 1.946, 14.131], [3.88, 1.94, 15.463], [3.89, 3.876, 0.678], [5.812, 3.879, 2.048], [5.816, 5.82, 3.385], [3.877, 5.819, 4.727], [3.879, 3.88, 6.072], [5.819, 3.88, 7.414], [5.819, 5.819, 8.759], [3.879, 5.819, 10.103], [3.876, 3.88, 11.448], [5.82, 3.88, 12.784], [5.823, 5.813, 14.132], [3.885, 5.819, 15.469], [7.726, 0.004, 16.878], [1.946, -0.003, 18.281], [1.967, 1.971, 19.683], [7.732, 1.938, 21.08], [0.025, 0.013, 22.486], [1.956, 0.031, 23.819], [1.969, 1.912, 25.215], [-0.0, 1.94, 26.576], [0.019, 3.877, 16.878], [1.947, 3.881, 18.274], [1.966, 5.786, 19.694], [0.0, 5.818, 21.122], [7.727, 3.865, 22.486], [1.955, 3.849, 23.818], [1.97, 5.85, 25.216], [7.754, 5.819, 26.631], [3.909, 0.003, 16.857], [5.81, 0.023, 18.296], [5.793, 1.91, 19.684], [3.904, 1.938, 21.073], [3.855, 0.012, 22.43], [5.804, 0.026, 23.824], [5.79, 1.967, 25.215], [3.88, 1.94, 26.576], [3.859, 3.878, 16.857], [5.811, 3.856, 18.306], [5.792, 5.851, 19.696], [3.88, 5.818, 21.111], [3.912, 3.867, 22.429], [5.803, 3.851, 23.823], [5.788, 5.787, 25.216], [3.883, 5.819, 26.625], [7.721, 0.016, 28.051], [1.957, 0.006, 29.419], [1.975, 1.963, 30.84], [7.732, 1.938, 32.23], [0.028, 3.865, 28.051], [1.959, 3.871, 29.429], [1.975, 5.793, 30.829], [-0.0, 5.818, 32.247], [3.915, 0.013, 27.988], [5.798, 0.032, 29.451], [5.784, 1.917, 30.841], [3.904, 1.938, 32.243], [3.851, 3.867, 27.988], [5.8, 3.847, 29.443], [5.784, 5.844, 30.829], [3.881, 5.818, 32.258]]}, "run_times": ["r²SCAN+rVV10 relaxation of a strained layer in VASP, 2 runs (4 to 32 atoms): 111 to 892 s each on 16 vCPUs (AMD EPYC).", "r²SCAN and HSE06 levels of a strained layer in VASP, 2 runs (4 to 32 atoms): 34 to 1,890 s each on 16 vCPUs (Intel Xeon).", "r²SCAN levels of a strained layer, without and with spin–orbit coupling, in VASP, 2 runs (4 to 32 atoms): 35 to 448 s each on 16 vCPUs (AMD EPYC, Intel Xeon).", "r²SCAN relaxation of the superlattice in VASP (96 atoms): 251 s on 60 vCPUs (AMD EPYC)."]}